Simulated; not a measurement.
{"material": "amorphous Ga₀.₈Al₀.₂O₁.₅ on monolayer MoTe₂", "family": "amorphous insulators on monolayer channels", "design": {"channel": "MoTe2", "host": "Ga", "guest": "Al", "share": 0.2, "nitrogen": 0}, "what": "one periodic stack of amorphous Ga₀.₈Al₀.₂O₁.₅ and monolayer MoTe₂, with two interfaces", "formula": "Al14Ga56Mo12H8O109Te24", "method": "A stack is periodic, with one perfect trigonal prismatic sheet of 12 formula units between the two faces of a film of the insulator. The film was melted and quenched alone by the learned potential PET-MAD, with every mass set to 25 u, and four hydrogens on each face, which extra anions balance (two H₂O in an oxide). Restraints kept it within 21 Å, the anions apart, and each hydrogen on an anion near its face. That potential, with D3's dispersion, laid the sheet on the film and set the stack's height. Then r²SCAN+rVV10 relaxed its atoms for up to about eight steps at Γ, and r²SCAN at one other k-point lined up the sheet and the film's middle by the potentials at their atoms. The insulator's edges are medians over 6 cells of the glass alone, which PET-MAD quenched and r²SCAN relaxed. They are from PBE0 with 1/ε∞ of exact exchange, in one snapshot of PET-MAD's zero-point and 300 K vibrations. The sheet is cut from the 2H crystal, as r²SCAN+rVV10 relaxes that. Its edges are the free sheet's in HSE06, each moved as spin–orbit coupling moves r²SCAN's. The code is our DFT code, but for the crystal, the spin–orbit shifts and the glass's ε∞, which are VASP's.", "check_against_measurements": {"summary": "This method failed its check, against 20 barriers for holes by photoemission on MoS₂ and WS₂ of one or more layers. A change of insulator was 1.31 eV off (root mean square), where 0.5 was allowed and predicting no change gives 1.28. The values were 1.0 eV off, and the worst, one each of TiO₂ and ZnO, 2.5 eV. Three changes of channel on silica were 0.95 eV off, against 0.57. Six conduction edges by internal photoemission were from 0.4 eV too low to 1.4 eV too high. These figures are from before hydrogen was tethered to the anions in the melt. The channel's gap, which the barrier for electrons subtracts, is unchecked, as are the density, the permittivity and the bonds.", "properties": {}}, "caveats": ["The barriers rest on the dipoles of the film's faces, which the potential and the assumed amount of hydrogen set, and the standard errors leave that out. The potential feels no long-range field, and nothing keeps a film unpolarised. So a stack's barriers are for the film's middle, between faces whose own can differ by 2 eV. An insulator that is grown on a sheet may meet it quite differently, and its screening of the sheet's gap isn't included.", "A stack has a gap if r²SCAN gives it over 0.3 eV at its one k-point. The others are averaged in, and the mean is unsound if they are the majority.", "By our own rule, a cell is partly crystallised if its cations' strongest Bragg peak is over half a perfect crystal's. Glassy ones have 0.15 to 0.4 of it, and some lie between.", "The hybrid's gaps of these glasses can miss those of real films by about 2 eV either way. Silica's is 9.9 eV against a measured 8.9 (Afanas'ev and Stesmans, 2000).", "The quick quench leaves defects in some films, such as molecules of water, or silicon with under four anions."], "this_stack": {"electron_barrier_ev": -0.223, "hole_barrier_ev": 3.861, "r2scan_gap_at_one_k_point_ev": 1.138}, "mean_of_all_stacks": {"electron_barrier_ev": -0.2, "hole_barrier_ev": 3.839, "percent_with_a_gap": 93.75}, "partly_crystallised": false, "strongest_bragg_peak_of_the_cations": 0.187, "closest_pair_across_without_hydrogen": {"atoms": "Te–O", "angstrom": 3.18}, "hydrogens_on_no_anion": 0, "quench_ps": 14.4, "structure_from_learned_potential": {"lattice_angstrom": [[12.271, 0.0, 0.0], [-6.135, 10.627, 0.0], [0.0, 0.0, 27.072]], "sites_fractional": [["Mo", 0.1665, 0.6565, 0.0633], ["Te", 0.8296, 0.3195, 0.9982], ["Te", 0.8321, 0.3236, 0.1291], ["Mo", 0.3323, 0.9905, 0.0629], ["Te", 0.0001, 0.6571, 0.9973], ["Te", 0.9993, 0.6572, 0.1293], ["Mo", 0.1662, 0.1575, 0.0626], ["Te", 0.8346, 0.8256, 0.9956], ["Te", 0.8312, 0.8232, 0.1287], ["Mo", 0.3321, 0.4909, 0.0624], ["Te", 0.9992, 0.1569, 0.9962], ["Te", 0.9993, 0.1569, 0.1292], ["Mo", 0.4987, 0.8239, 0.0626], ["Te", 0.165, 0.4901, 0.9963], ["Te", 0.1657, 0.4897, 0.1292], ["Mo", 0.4996, 0.3244, 0.0621], ["Te", 0.1653, 0.9897, 0.996], ["Te", 0.1657, 0.9907, 0.129], ["Mo", 0.6666, 0.6597, 0.061], ["Te", 0.3323, 0.324, 0.996], ["Te", 0.3337, 0.325, 0.1288], ["Mo", 0.8322, 0.9905, 0.0627], ["Te", 0.4975, 0.6576, 0.9952], ["Te", 0.4997, 0.6575, 0.1283], ["Mo", 0.6633, 0.1546, 0.0636], ["Te", 0.3314, 0.8232, 0.9963], ["Te", 0.3329, 0.824, 0.1296], ["Mo", 0.8332, 0.4907, 0.0628], ["Te", 0.4988, 0.1561, 0.9964], ["Te", 0.4983, 0.1583, 0.1295], ["Mo", 0.9989, 0.824, 0.0629], ["Te", 0.6671, 0.4909, 0.9956], ["Te", 0.6674, 0.4946, 0.1266], ["Mo", 0.9998, 0.3235, 0.063], ["Te", 0.6653, 0.9898, 0.9961], ["Te", 0.6651, 0.9892, 0.1297], ["O", 0.2272, 0.9163, 0.6672], ["O", 0.0803, 0.1612, 0.4288], ["Al", 0.7193, 0.8099, 0.2906], ["Ga", 0.794, 0.6755, 0.642], ["Ga", 0.5151, 0.6575, 0.3394], ["O", 0.2304, 0.4655, 0.6531], ["O", 0.8114, 0.0818, 0.652], ["Ga", 0.6078, 0.5072, 0.2732], ["Ga", 0.6163, 0.1291, 0.3382], ["O", 0.506, 0.6361, 0.5407], ["Ga", 0.8824, 0.8386, 0.7434], ["O", 0.4284, 0.1738, 0.5479], ["O", 0.3113, 0.6298, 0.2236], ["O", 0.8884, 0.6318, 0.8246], ["Al", 0.4273, 0.9934, 0.8046], ["O", 0.7357, 0.8088, 0.7745], ["Al", 0.1958, 0.357, 0.4413], ["Ga", 0.153, 0.9391, 0.7716], ["Ga", 0.3666, 0.0546, 0.6949], ["Ga", 0.353, 0.01, 0.4461], ["Ga", 0.9259, 0.253, 0.5061], ["Ga", 0.7574, 0.0566, 0.7173], ["Ga", 0.8137, 0.0906, 0.2903], ["Ga", 0.7806, 0.4245, 0.5457], ["O", 0.1111, 0.7778, 0.7494], ["Al", 0.3733, 0.8181, 0.565], ["O", 0.6887, 0.5121, 0.6644], ["O", 0.5441, 0.1358, 0.8253], ["Ga", 0.7348, 0.8682, 0.8382], ["O", 0.4728, 0.1964, 0.6657], ["Ga", 0.0659, 0.6744, 0.552], ["Ga", 0.3776, 0.3925, 0.3476], ["O", 0.889, 0.0785, 0.5125], ["O", 0.9233, 0.5393, 0.5838], ["O", 0.9973, 0.3117, 0.8338], ["Ga", 0.8054, 0.099, 0.3981], ["O", 0.7425, 0.675, 0.2799], ["O", 0.576, 0.3938, 0.2258], ["Ga", 0.0478, 0.1145, 0.7166], ["Ga", 0.1352, 0.3361, 0.6063], ["O", 0.0302, 0.9572, 0.7051], ["O", 0.4295, 0.9823, 0.7383], ["Al", 0.9574, 0.0241, 0.467], ["O", 0.1611, 0.9944, 0.4195], ["Ga", 0.9336, 0.7885, 0.8552], ["O", 0.4114, 0.7383, 0.6085], ["O", 0.0014, 0.9007, 0.7999], ["Ga", 0.2985, 0.9854, 0.5586], ["O", 0.7157, 0.1573, 0.2848], ["O", 0.9221, 0.1698, 0.3441], ["Ga", 0.8827, 0.1554, 0.8048], ["O", 0.8804, 0.4804, 0.4294], ["O", 0.9814, 0.2812, 0.5743], ["Ga", 0.1965, 0.3651, 0.7102], ["Ga", 0.922, 0.3612, 0.7235], ["O", 0.0566, 0.5782, 0.8071], ["Ga", 0.5012, 0.4825, 0.6733], ["O", 0.7006, 0.3936, 0.7693], ["O", 0.1436, 0.6027, 0.3986], ["O", 0.4501, 0.091, 0.326], ["O", 0.897, 0.0598, 0.7502], ["Ga", 0.5292, 0.9316, 0.4319], ["O", 0.3734, 0.9125, 0.3978], ["Al", 0.0745, 0.8671, 0.4681], ["O", 0.5811, 0.5575, 0.7372], ["O", 0.9224, 0.8644, 0.4588], ["O", 0.6386, 0.0159, 0.3769], ["O", 0.4292, 0.8515, 0.8083], ["O", 0.9271, 0.8454, 0.348], ["O", 0.7757, 0.6421, 0.4014], ["O", 0.9476, 0.6094, 0.3238], ["O", 0.5005, 0.424, 0.5194], ["Ga", 0.527, 0.7351, 0.4845], ["O", 0.1342, 0.0972, 0.3245], ["Al", 0.2131, 0.1431, 0.4561], ["Ga", 0.8461, 0.673, 0.3328], ["Ga", 0.8801, 0.6271, 0.458], ["Al", 0.9673, 0.6341, 0.7674], ["O", 0.6309, 0.9107, 0.4849], ["O", 0.8433, 0.984, 0.4177], ["O", 0.2704, 0.0884, 0.7408], ["O", 0.9924, 0.7365, 0.5116], ["O", 0.3722, 0.171, 0.4463], ["O", 0.2202, 0.3457, 0.3734], ["O", 0.2898, 0.5266, 0.4503], ["O", 0.8608, 0.6778, 0.735], ["Ga", 0.9538, 0.5296, 0.649], ["Al", 0.7285, 0.9941, 0.5335], ["O", 0.4502, 0.9828, 0.5715], ["O", 0.4629, 0.6995, 0.7571], ["O", 0.3542, 0.6373, 0.3361], ["Ga", 0.0785, 0.1816, 0.3593], ["O", 0.1986, 0.2392, 0.5792], ["O", 0.0288, 0.7404, 0.4223], ["Al", 0.6148, 0.5644, 0.423], ["O", 0.2718, 0.9613, 0.8237], ["O", 0.69, 0.8883, 0.5839], ["O", 0.93, 0.517, 0.7186], ["O", 0.3529, 0.3721, 0.7099], ["O", 0.2209, 0.7957, 0.5747], ["O", 0.8117, 0.2008, 0.4464], ["O", 0.1286, 0.6263, 0.6508], ["Ga", 0.8345, 0.2158, 0.6114], ["O", 0.6426, 0.6767, 0.4676], ["Ga", 0.0726, 0.9074, 0.6431], ["O", 0.8159, 0.959, 0.2674], ["Ga", 0.2615, 0.5748, 0.5133], ["O", 0.5591, 0.7533, 0.2778], ["O", 0.5609, 0.7522, 0.8607], ["O", 0.3786, 0.7445, 0.5101], ["O", 0.2726, 0.3012, 0.4804], ["O", 0.275, 0.5508, 0.8378], ["O", 0.6129, 0.9105, 0.7162], ["O", 0.176, 0.8577, 0.3366], ["Ga", 0.0772, 0.6923, 0.3664], ["Ga", 0.3962, 0.7319, 0.2745], ["Ga", 0.3458, 0.3753, 0.5492], ["O", 0.9655, 0.7363, 0.6388], ["O", 0.4519, 0.3952, 0.6119], ["Ga", 0.5846, 0.3407, 0.372], ["O", 0.7037, 0.6779, 0.588], ["Ga", 0.6063, 0.7213, 0.7263], ["Ga", 0.565, 0.2789, 0.8007], ["O", 0.5871, 0.4123, 0.4303], ["Ga", 0.3106, 0.6422, 0.4008], ["O", 0.6385, 0.2759, 0.49], ["Al", 0.3414, 0.9245, 0.3343], ["O", 0.8694, 0.3701, 0.5067], ["O", 0.6615, 0.3009, 0.5859], ["O", 0.7219, 0.1269, 0.5574], ["Ga", 0.5726, 0.1356, 0.5371], ["O", 0.9702, 0.4677, 0.8971], ["O", 0.8103, 0.2094, 0.7525], ["O", 0.7776, 0.032, 0.8441], ["Al", 0.4577, 0.8445, 0.7404], ["O", 0.6841, 0.7784, 0.3561], ["Ga", 0.8179, 0.9381, 0.63], ["O", 0.7557, 0.5404, 0.5079], ["O", 0.9739, 0.9835, 0.6069], ["Ga", 0.5049, 0.277, 0.6074], ["O", 0.4332, 0.2811, 0.343], ["O", 0.0565, 0.3574, 0.461], ["Ga", 0.1857, 0.7639, 0.6927], ["O", 0.7796, 0.8108, 0.677], ["O", 0.2533, 0.4596, 0.5568], ["O", 0.8855, 0.3474, 0.6557], ["Ga", 0.3213, 0.2563, 0.7604], ["Al", 0.7635, 0.3158, 0.4468], ["Ga", 0.499, 0.296, 0.4841], ["O", 0.1838, 0.0078, 0.5925], ["O", 0.1577, 0.2314, 0.7622], ["Ga", 0.4145, 0.6936, 0.8214], ["Ga", 0.8168, 0.8239, 0.403], ["O", 0.1154, 0.5841, 0.5089], ["O", 0.485, 0.535, 0.3876], ["Ga", 0.7093, 0.5228, 0.7344], ["Ga", 0.1001, 0.9522, 0.3547], ["Al", 0.1035, 0.0795, 0.568], ["O", 0.6916, 0.459, 0.3234], ["O", 0.4733, 0.7594, 0.4208], ["O", 0.5037, 0.036, 0.4743], ["O", 0.8124, 0.813, 0.8795], ["O", 0.3238, 0.7466, 0.7034], ["Ga", 0.6374, 0.5901, 0.5299], ["O", 0.4652, 0.5035, 0.2952], ["Ga", 0.0013, 0.613, 0.8667], ["O", 0.0971, 0.0494, 0.5041], ["O", 0.0788, 0.2332, 0.6687], ["O", 0.2349, 0.9302, 0.4947], ["O", 0.672, 0.2604, 0.385], ["O", 0.4298, 0.2957, 0.8095], ["Ga", 0.5608, 0.7175, 0.6005], ["Ga", 0.0323, 0.4973, 0.4524], ["O", 0.5189, 0.6446, 0.6625], ["Ga", 0.1259, 0.4765, 0.8071], ["Ga", 0.2935, 0.633, 0.6531], ["O", 0.3906, 0.8687, 0.2876], ["O", 0.0459, 0.7664, 0.8938], ["O", 0.0907, 0.4148, 0.7426], ["H", 0.7709, 0.4594, 0.318], ["H", 0.3209, 0.5568, 0.2265], ["H", 0.4273, 0.1604, 0.3293], ["H", 0.6286, 0.3567, 0.2296], ["H", 0.9632, 0.3355, 0.8621], ["H", 0.2718, 0.0144, 0.8498], ["H", 0.5676, 0.6881, 0.8788], ["H", 0.9091, 0.4427, 0.9233]]}, "structure_after_r2scan": {"lattice_angstrom": [[12.271, 0.0, 0.0], [-6.135, 10.627, 0.0], [0.0, 0.0, 27.072]], "sites_fractional": [["Mo", 0.196, 0.6308, 0.0633], ["Te", 0.86, 0.2925, 0.9972], ["Te", 0.861, 0.2957, 0.1284], ["Mo", 0.3614, 0.9653, 0.0623], ["Te", 0.0319, 0.6338, 0.9971], ["Te", 0.029, 0.6303, 0.1296], ["Mo", 0.1936, 0.1301, 0.0622], ["Te", 0.8637, 0.7985, 0.996], ["Te", 0.8607, 0.7974, 0.1292], ["Mo", 0.3614, 0.4634, 0.062], ["Te", 0.0272, 0.1291, 0.9954], ["Te", 0.0278, 0.1299, 0.1293], ["Mo", 0.528, 0.7968, 0.0627], ["Te", 0.194, 0.4639, 0.9959], ["Te", 0.1943, 0.4618, 0.1286], ["Mo", 0.5281, 0.2966, 0.0616], ["Te", 0.1937, 0.9635, 0.9959], ["Te", 0.195, 0.9649, 0.1292], ["Mo", 0.6958, 0.6324, 0.0617], ["Te", 0.3606, 0.2965, 0.9955], ["Te", 0.3612, 0.2966, 0.1282], ["Mo", 0.8611, 0.964, 0.0626], ["Te", 0.5281, 0.631, 0.9957], ["Te", 0.5284, 0.6293, 0.1288], ["Mo", 0.6913, 0.1277, 0.0626], ["Te", 0.3614, 0.7975, 0.9963], ["Te", 0.3622, 0.7995, 0.1291], ["Mo", 0.8649, 0.4646, 0.0618], ["Te", 0.5271, 0.1298, 0.9952], ["Te", 0.5272, 0.1314, 0.1292], ["Mo", 0.0284, 0.7975, 0.0632], ["Te", 0.6969, 0.4649, 0.9954], ["Te", 0.6985, 0.4656, 0.1259], ["Mo", 0.0285, 0.2952, 0.0623], ["Te", 0.6937, 0.9623, 0.9957], ["Te", 0.6938, 0.9631, 0.1293], ["O", 0.223, 0.9221, 0.6672], ["O", 0.0758, 0.1676, 0.4289], ["Al", 0.715, 0.816, 0.2905], ["Ga", 0.7903, 0.681, 0.643], ["Ga", 0.5107, 0.6639, 0.3398], ["O", 0.2253, 0.471, 0.6538], ["O", 0.804, 0.0851, 0.6524], ["Ga", 0.6018, 0.5173, 0.2709], ["Ga", 0.6111, 0.135, 0.3382], ["O", 0.5005, 0.6409, 0.5412], ["Ga", 0.8772, 0.844, 0.7431], ["O", 0.4243, 0.1802, 0.5481], ["O", 0.2995, 0.6248, 0.227], ["O", 0.8789, 0.6401, 0.8223], ["Al", 0.4223, 0.9995, 0.8069], ["O", 0.7307, 0.8129, 0.7748], ["Al", 0.1909, 0.3631, 0.4416], ["Ga", 0.1495, 0.9433, 0.7725], ["Ga", 0.3621, 0.0591, 0.6957], ["Ga", 0.3487, 0.0159, 0.4461], ["Ga", 0.9205, 0.259, 0.5061], ["Ga", 0.7505, 0.0608, 0.718], ["Ga", 0.8105, 0.0981, 0.2899], ["Ga", 0.7767, 0.4308, 0.5461], ["O", 0.1055, 0.7821, 0.7486], ["Al", 0.3684, 0.8246, 0.5652], ["O", 0.6799, 0.5172, 0.6645], ["O", 0.5429, 0.1427, 0.8251], ["Ga", 0.7269, 0.8719, 0.8388], ["O", 0.4688, 0.1986, 0.665], ["Ga", 0.0609, 0.6818, 0.5529], ["Ga", 0.3735, 0.3999, 0.3479], ["O", 0.8842, 0.0843, 0.512], ["O", 0.9195, 0.5442, 0.5842], ["O", 0.9844, 0.3162, 0.8344], ["Ga", 0.8015, 0.1057, 0.3975], ["O", 0.7381, 0.6816, 0.2796], ["O", 0.5558, 0.3914, 0.229], ["Ga", 0.0413, 0.1197, 0.7171], ["Ga", 0.1307, 0.3411, 0.607], ["O", 0.0234, 0.9634, 0.7039], ["O", 0.4223, 0.9867, 0.7403], ["Al", 0.953, 0.0304, 0.4666], ["O", 0.1563, 0.0004, 0.4192], ["Ga", 0.9293, 0.7969, 0.8545], ["O", 0.4085, 0.7461, 0.6083], ["O", 0.9968, 0.9071, 0.7983], ["Ga", 0.2941, 0.9922, 0.5587], ["O", 0.7132, 0.165, 0.286], ["O", 0.9192, 0.1781, 0.3442], ["Ga", 0.8718, 0.1608, 0.8054], ["O", 0.8759, 0.4863, 0.4298], ["O", 0.9768, 0.2857, 0.5743], ["Ga", 0.1903, 0.3697, 0.7107], ["Ga", 0.9135, 0.3656, 0.7242], ["O", 0.0441, 0.5793, 0.8068], ["Ga", 0.4953, 0.4886, 0.6737], ["O", 0.6999, 0.3998, 0.7675], ["O", 0.1398, 0.61, 0.3994], ["O", 0.4452, 0.0967, 0.3259], ["O", 0.8914, 0.0672, 0.7505], ["Ga", 0.5253, 0.9374, 0.4319], ["O", 0.3695, 0.9189, 0.398], ["Al", 0.0704, 0.8735, 0.4681], ["O", 0.5756, 0.5643, 0.7373], ["O", 0.9187, 0.8712, 0.4585], ["O", 0.6341, 0.0224, 0.3771], ["O", 0.423, 0.8566, 0.81], ["O", 0.9231, 0.848, 0.3479], ["O", 0.7717, 0.6483, 0.4021], ["O", 0.9452, 0.616, 0.3241], ["O", 0.496, 0.4297, 0.5195], ["Ga", 0.5222, 0.7405, 0.4851], ["O", 0.1288, 0.1028, 0.3248], ["Al", 0.2086, 0.1489, 0.456], ["Ga", 0.8391, 0.674, 0.3324], ["Ga", 0.8756, 0.6333, 0.458], ["Al", 0.9609, 0.6391, 0.7664], ["O", 0.626, 0.9162, 0.4851], ["O", 0.8394, 0.9905, 0.4171], ["O", 0.2657, 0.0925, 0.7414], ["O", 0.988, 0.7426, 0.5116], ["O", 0.3671, 0.1766, 0.447], ["O", 0.2155, 0.3525, 0.3738], ["O", 0.2849, 0.5325, 0.451], ["O", 0.8557, 0.6836, 0.7321], ["Ga", 0.9547, 0.5309, 0.6484], ["Al", 0.7242, 0.9996, 0.5334], ["O", 0.4459, 0.9892, 0.5711], ["O", 0.4558, 0.7045, 0.7588], ["O", 0.3496, 0.6427, 0.3371], ["Ga", 0.0745, 0.1888, 0.3594], ["O", 0.1943, 0.2447, 0.5793], ["O", 0.0252, 0.7467, 0.4226], ["Al", 0.611, 0.5712, 0.4236], ["O", 0.267, 0.9706, 0.8244], ["O", 0.6856, 0.8931, 0.5836], ["O", 0.927, 0.5232, 0.7173], ["O", 0.3472, 0.3763, 0.7093], ["O", 0.2167, 0.8036, 0.5745], ["O", 0.8072, 0.2072, 0.4459], ["O", 0.128, 0.6321, 0.6496], ["Ga", 0.8302, 0.2192, 0.6117], ["O", 0.6383, 0.6826, 0.4685], ["Ga", 0.0688, 0.9145, 0.6431], ["O", 0.8151, 0.9663, 0.2699], ["Ga", 0.256, 0.5806, 0.5139], ["O", 0.5549, 0.7595, 0.2784], ["O", 0.5551, 0.7544, 0.8607], ["O", 0.3736, 0.75, 0.5105], ["O", 0.2675, 0.3069, 0.4806], ["O", 0.2651, 0.5547, 0.8374], ["O", 0.6062, 0.9141, 0.7172], ["O", 0.1727, 0.8641, 0.3364], ["Ga", 0.0738, 0.6995, 0.3665], ["Ga", 0.391, 0.7351, 0.274], ["Ga", 0.3409, 0.381, 0.5494], ["O", 0.9615, 0.7448, 0.6362], ["O", 0.4464, 0.4005, 0.612], ["Ga", 0.5801, 0.3486, 0.3716], ["O", 0.6964, 0.6808, 0.5892], ["Ga", 0.599, 0.7274, 0.7278], ["Ga", 0.5654, 0.2852, 0.8], ["O", 0.5838, 0.4192, 0.4305], ["Ga", 0.3063, 0.6477, 0.4012], ["O", 0.6334, 0.2812, 0.4897], ["Al", 0.3378, 0.93, 0.3343], ["O", 0.8638, 0.3752, 0.507], ["O", 0.6567, 0.3072, 0.5859], ["O", 0.7179, 0.1327, 0.5571], ["Ga", 0.5682, 0.1418, 0.537], ["O", 0.9289, 0.4562, 0.8908], ["O", 0.8003, 0.2139, 0.7523], ["O", 0.7586, 0.0325, 0.8403], ["Al", 0.4515, 0.85, 0.7424], ["O", 0.6801, 0.7836, 0.3564], ["Ga", 0.8126, 0.9431, 0.6302], ["O", 0.7514, 0.5465, 0.5085], ["O", 0.9678, 0.9903, 0.6062], ["Ga", 0.5004, 0.2833, 0.6078], ["O", 0.426, 0.2859, 0.345], ["O", 0.052, 0.364, 0.4613], ["Ga", 0.1813, 0.7685, 0.692], ["O", 0.7724, 0.8157, 0.6768], ["O", 0.2479, 0.4648, 0.5571], ["O", 0.8841, 0.3511, 0.6556], ["Ga", 0.3169, 0.2609, 0.7602], ["Al", 0.7583, 0.3216, 0.4466], ["Ga", 0.4948, 0.3025, 0.4839], ["O", 0.1789, 0.0144, 0.5923], ["O", 0.1535, 0.2363, 0.7622], ["Ga", 0.4067, 0.6978, 0.8233], ["Ga", 0.8143, 0.8305, 0.4022], ["O", 0.1101, 0.5903, 0.5096], ["O", 0.4804, 0.5409, 0.3886], ["Ga", 0.7033, 0.5291, 0.7347], ["Ga", 0.0953, 0.9573, 0.3542], ["Al", 0.0977, 0.0851, 0.5678], ["O", 0.6879, 0.4709, 0.324], ["O", 0.4687, 0.7651, 0.4214], ["O", 0.4995, 0.0419, 0.4743], ["O", 0.8132, 0.8273, 0.8797], ["O", 0.321, 0.7543, 0.7034], ["Ga", 0.6328, 0.5956, 0.5306], ["O", 0.461, 0.5112, 0.2964], ["Ga", 0.9845, 0.6127, 0.8661], ["O", 0.0926, 0.0552, 0.5039], ["O", 0.0739, 0.2382, 0.6687], ["O", 0.2303, 0.937, 0.4947], ["O", 0.6669, 0.2675, 0.3847], ["O", 0.4348, 0.3102, 0.8058], ["Ga", 0.5563, 0.723, 0.601], ["Ga", 0.0285, 0.5043, 0.4526], ["O", 0.5074, 0.6489, 0.6631], ["Ga", 0.1152, 0.4792, 0.8076], ["Ga", 0.2971, 0.6398, 0.6544], ["O", 0.3916, 0.8742, 0.2895], ["O", 0.0469, 0.774, 0.8889], ["O", 0.0823, 0.4172, 0.7428], ["H", 0.7562, 0.4555, 0.3149], ["H", 0.3103, 0.5525, 0.2304], ["H", 0.4224, 0.1657, 0.3286], ["H", 0.625, 0.386, 0.2148], ["H", 0.945, 0.3433, 0.8604], ["H", 0.2307, 0.9404, 0.8568], ["H", 0.5587, 0.6982, 0.8848], ["H", 0.8964, 0.438, 0.9241]]}, "definitions": "The barrier for holes is the channel's valence edge less the insulator's, and that for electrons is the insulator's conduction edge less the channel's. By our own rule, the glass's valence edge passes over one filled level for every 20 anions, which in oxides usually puts it 0.2 to 0.7 eV under the highest, and with nitrogen can put it further. Its conduction edge passes over up to as many empty levels that are spread over fewer than ten atoms.", "run_times": ["r²SCAN and HSE06 on the channel in our DFT code, 2 runs (3 to 12 atoms): 17 to 235 s each on 16 vCPUs (AMD EPYC, Intel Xeon).", "melt, quench and vibrations of the glass with PET-MAD, 6 runs (125 atoms): 2,249 to 2,821 s each on 4 vCPUs (AMD EPYC).", "r²SCAN relaxation of the glass in our DFT code, 6 runs (125 atoms): 115 to 425 s each on 16 vCPUs (AMD EPYC, Intel Xeon).", "levels of the glass in our DFT code, once with HSE06 and twice with dielectric-dependent PBE0, 6 runs (125 atoms): 427 to 849 s each on 16 vCPUs (AMD EPYC, Intel Xeon).", "melt and quench of the film with PET-MAD, 16 runs (187 atoms): 1,332 to 4,235 s each on 4 vCPUs (AMD EPYC, Intel Xeon).", "relaxation of the sheet on the film with PET-MAD and D3, 16 runs (223 atoms): 534 to 2,017 s each on 4 vCPUs (AMD EPYC).", "r²SCAN+rVV10 relaxation of the stack in our DFT code, 16 runs (223 atoms): 117 to 391 s each on 16 vCPUs (AMD EPYC, Intel Xeon)."]}